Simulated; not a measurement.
{"formula": "Ga2TeS2", "space_group": "I4_1md", "property": "thermal expansion", "method": {"name": "the quasi-harmonic approximation to first order (Grüneisen's relation), by finite displacements in r²SCAN+rVV10", "program": "The DFT code for the forces and stresses, with our own scripts for the phonons and their sums", "known_error": "In our test of r²SCAN on 31 insulators without moments, mostly simple and all bonded in three dimensions, the mean coefficient near 300 K was typically 9% from the measured one, and nine in ten were within 20%, while the seven whose axes were compared, all uniaxial, were typically 1 × 10⁻⁶/K off along an axis and 4 at worst, which a crystal that expands more may exceed."}, "notes": ["The phonons are frozen waves at 3 special wavevectors, in supercells of up to 40 atoms, with the crystal pulled and pushed by up to 0.8%.", "The modes and the stiffness are kept as at 0 K, so above 300 K a real crystal's coefficient usually rises further than these do.", "The full quasi-harmonic approximation, which lets the crystal soften as it swells and here, as a simplification, takes each frequency as a straight line in the strain, tends to overshoot in insulators.", "The listed modes are at the volume of 0 K, and their Grüneisen parameters are for pressure from all sides. A single mode's is less sure than a group's, above all at a low frequency.", "Left out are defects, melting and other changes of phase, and any anharmonicity beyond the modes' shift with strain.", "A mean coefficient is over the directions, and at one temperature unless a range is named. The bulk moduli are Reuss's bound. Those at 0 and 300 K are the static lattice's at those temperatures' volumes, so they have only the softening that comes from swelling. The modes are grouped by frequency, and their Grüneisen parameters are weighted by heat capacity. Those, the thermal pressures and any compliances are at the volume of 0 K with zero-point motion, and the mean coefficient is the thermal pressure over three times the modulus there.", "Wavevectors q are in the reciprocal axes of the conventional cell.", "The values leave out spin–orbit coupling.", "The remaining notes are on the crystal's structure and ground state.", "The gap in r²SCAN+rVV10 is typically 20 to 30% too narrow, by our tests.", "With spin–orbit coupling a gap in r²SCAN+rVV10 is usually too narrow, so it needn't be nearer the real one than the gap without."], "structure": {"cell": {"a": 7.079, "c": 10.117}, "sites": [["Ga", "8b", 0, 0.2222, 0], ["Te", "4a", 0, 0, 0.5883], ["S", "8b", 0, 0.2579, 0.2248]], "relaxed_in": "r²SCAN+rVV10", "starting_structure": "a calculated one from the Materials Project"}, "values": {"mean_linear_expansion_at_300_K_1e-6_per_K": 8.9, "expansion_by_axis_at_300_K_1e-6_per_K": {"a": 8.6, "b": 8.6, "c": 9.7}, "thermal_pressure_by_axis_at_300_K_MPa_per_K": {"a": 0.86, "b": 0.86, "c": 0.85}, "compliances_at_0_K_per_TPa": {"S11 + S12": 13.4, "S13": -3.57, "S33": 18.5}, "mean_linear_expansion_by_temperature_1e-6_per_K": {"100 K": 5.3, "200 K": 8.0, "300 K": 8.9, "400 K": 9.3, "500 K": 9.5, "700 K": 9.7, "1000 K": 9.8, "1300 K": 9.9}, "mean_linear_expansion_from_300_to_1000_K_1e-6_per_K": 9.6, "fully_quasi_harmonic_expansion_at_300_K_1e-6_per_K": 9.2, "mean_gruneisen_parameter_at_300_K": 0.58, "mean_frequency_by_third_of_the_modes_cm-1": {"lowest": 68, "middle": 194, "highest": 332}, "gruneisen_parameter_by_third_of_the_modes": {"lowest": 0.6, "middle": 0.4, "highest": 0.7}, "part_of_mean_expansion_by_third_of_the_modes_1e-6_per_K": {"lowest": 3.6, "middle": 2.1, "highest": 3.3}, "thermal_pressure_at_300_K_MPa_per_K": 0.86, "zero_point_swelling_percent_of_volume": 0.43, "volume_at_300_K_Å3_per_atom": 25.6, "density_at_300_K_g_per_cm3": 4.3, "static_bulk_modulus_GPa": 33, "bulk_modulus_at_0_K_GPa": 32, "bulk_modulus_at_300_K_GPa": 32, "heat_capacity_at_constant_pressure_at_300_K_J_per_K_mol_atoms": 22.8, "specific_heat_at_300_K_J_per_g_K": 0.344, "calculated_wavevectors": [{"at": "q = (0, 0, 1/2)", "percent_of_zone": 25.0, "modes_as_cm-1_and_gruneisen_parameter": [[32, 1.0], [32, 1.0], [53, 1.5], [56, 1.5], [56, 1.5], [75, 0.0], [75, 0.0], [76, 0.4], [81, -0.6], [112, 0.1], [118, 0.3], [118, 0.3], [144, 0.2], [198, 0.19], [200, 0.38], [200, 0.38], [216, 0.34], [227, 0.34], [263, 0.68], [275, 0.61], [275, 0.61], [280, 0.84], [317, 0.7], [317, 0.7], [329, 0.76], [340, 0.95], [340, 0.95], [345, 0.64], [372, 0.54], [387, 0.75]]}, {"at": "q = (1/2, 0, 0)", "percent_of_zone": 50.0, "modes_as_cm-1_and_gruneisen_parameter": [[40, 1.3], [48, 1.4], [48, 1.6], [49, 0.8], [66, 0.5], [75, -0.4], [84, 0.7], [84, 0.0], [85, 0.5], [106, 0.0], [122, 0.2], [123, 0.3], [141, 0.3], [179, 0.29], [198, 0.34], [200, 0.37], [219, 0.35], [225, 0.28], [263, 0.73], [271, 0.7], [281, 0.73], [295, 0.6], [318, 0.69], [319, 0.8], [331, 0.77], [339, 0.73], [340, 0.96], [345, 0.61], [365, 0.68], [384, 0.74]]}, {"at": "q = (1/2, 1/2, 1/2)", "percent_of_zone": 25.0, "modes_as_cm-1_and_gruneisen_parameter": [[41, 1.6], [41, 1.6], [55, 0.6], [55, 0.6], [81, 0.1], [81, 0.1], [85, 0.4], [85, 0.4], [95, 0.4], [95, 0.4], [124, 0.3], [124, 0.3], [155, 0.3], [155, 0.3], [197, 0.47], [197, 0.47], [218, 0.26], [218, 0.26], [267, 0.81], [267, 0.81], [296, 0.58], [296, 0.58], [319, 0.73], [319, 0.73], [336, 0.79], [336, 0.79], [342, 0.69], [342, 0.69], [375, 0.73], [375, 0.73]]}]}, "ground_state": {"method": "r²SCAN+rVV10", "program": "dft", "energy_above_hull_meV_per_atom": 0, "magnetic_order": "none"}, "notes_on_the_results": {"notes": ["As a check, a set that samples the zone more coarsely (2 special wavevectors, in supercells of up to 20 atoms) gives a mean coefficient of 8.6 × 10⁻⁶/K and a mean Grüneisen parameter of 0.56, both at 300 K. Along an axis the two sets' coefficients differ by up to 0.8 × 10⁻⁶/K. Both sets were chosen by the learned potentials PET-OMAD and PET-MAD, which give 12.5 and 11.0 × 10⁻⁶/K for the mean coefficient at 300 K, on structures that the potentials relaxed and DFT didn't.", "In the coarser set of wavevectors, the Grüneisen parameters of the groups of modes differ by up to 0.06, and their mean frequencies by up to 1%.", "Modes with a negative Grüneisen parameter cancel 2% of what the rest adds to the mean coefficient. In the coarser set that share is 2%.", "In DFT the crystal has no imaginary mode at the wavevectors that were calculated for these numbers, near the volume that zero-point motion gives it. It is stable throughout the zone in the learned potentials PET-OMAD, PET-MAD and PET-OMat, on structures that the potentials relaxed and DFT didn't.", "A separate calculation of its harmonic spectrum, by frozen waves, found no imaginary mode at its own wavevectors."]}, "run_times": {"this_property": ["The learned potential PET-OMAD, relaxation, and quasi-harmonic phonons in supercells (10-atom unit cell): 96 s on 4 vCPUs (AMD EPYC).", "The learned potential PET-MAD, relaxation, and quasi-harmonic phonons in supercells (10-atom unit cell): 1.7 min on 4 vCPUs (AMD EPYC).", "The learned potential PET-OMat, relaxation, and quasi-harmonic phonons in supercells (10-atom unit cell): 1.7 min on 4 vCPUs (AMD EPYC).", "r²SCAN+rVV10 single point, 18 runs (10 atoms, 5×5×5 k-mesh): 11 to 18 s each on 4 vCPUs (AMD EPYC), summing to 4.0 min.", "r²SCAN+rVV10 single point, 176 runs: from 9 s (20 atoms, 32 k-points) to 51 s (40 atoms, 3×3×3 k-mesh) on 16 vCPUs (AMD EPYC), summing to 56 min.", "Together these used 16 vCPU-hours."]}}